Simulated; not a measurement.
{"formula": "VNiB3", "space_group": "Cmcm", "property": "plasma frequency and Fermi velocity", "method": {"name": "r²SCAN", "program": "The DFT code and BoltzTraP2 26.3.1", "known_error": "In our tests on 28 metals, its plasma frequencies missed the measured ones by 13% in the median and were mostly too high, most of all in the magnets Fe and FeSn, at 1.7 and 2.6 times the measured."}, "notes": ["BoltzTraP2 interpolated the bands from 1584 irreducible k-points. The sums over the Fermi surface are at 300 K, without spin–orbit coupling. The plasma frequency is Drude's, unscreened. All electrons are taken to have one mean free path λ, which isn't calculated. Correlations that make electrons heavier are left out.", "These are the figures of the magnetic order that is given, and can change much with that order."], "caution": "The crystal's structure or ground state is in some doubt; see the notes after the results.", "values": {"plasma_frequency_eV": 3.16, "rms_fermi_velocity_1e5_m_per_s": 2.94, "resistivity_times_mean_free_path_1e-16_ohm_m2": 16.3, "lowest_plasma_frequency_eV": 2.45, "highest_plasma_frequency_eV": 3.68, "resistivity_times_mean_free_path_along_best_axis_1e-16_ohm_m2": 12.8, "resistivity_times_mean_free_path_along_worst_axis_1e-16_ohm_m2": 28.7}, "structure": {"cell": {"a": 3.006, "b": 17.572, "c": 2.966}, "sites": [["V", "4c", 0, 0.0724, 0.25], ["Ni", "4c", 0, 0.7939, 0.25], ["B", "4c", 0, 0.3769, 0.25], ["B", "4c", 0, 0.4753, 0.25], ["B", "4c", 0, 0.6752, 0.25]], "relaxed_in": "r²SCAN", "starting_structure": "a calculated one from the Open Quantum Materials Database"}, "ground_state": {"method": "r²SCAN", "program": "dft", "energy_above_hull_meV_per_atom": 0, "magnetic_order": "antiferromagnetic", "kind_of_order_is_decided_in_this_method": false}, "notes_on_the_results": {"notes": ["The plasma frequency is 3.68 eV along a, 3.23 along c and 2.45 along b, with a root mean square of 3.16. On their own k-mesh, these sums have 0.35 states per eV and atom at the Fermi level.", "The resistivity times λ is 12.8 × 10⁻¹⁶ Ω m² along a, 14.2 along c and 28.7 along b, with a harmonic mean of 16.3.", "The remaining notes are on the crystal's structure and ground state.", "The magnetic order is undecided, since the lowest states are too close to rank with confidence. DFT often gives a metal weak moments that the real one lacks, so this one's may not be real."]}, "run_times": {"this_property": ["r²SCAN single point with band energies, 10 runs (20 atoms, 576 k-points, spin-polarised): from 23 s (bands at 108 k-points) to 48 s (bands at 528 k-points) on 16 vCPUs (AMD EPYC), summing to 6.3 min.", "BoltzTraP2, band interpolation and Boltzmann transport, 4 runs (20 atoms, 16 bands): from 5 s (108 irreducible k-points) to 17 s (1,584 irreducible k-points) on 4 vCPUs (Intel Xeon), summing to 36 s.", "Together these used 1.7 vCPU-hours."]}}